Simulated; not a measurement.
{"formula": "Ba3LaSe4", "space_group": "Cmmm", "property": "electric field gradients and quadrupole couplings", "method": {"name": "r²SCAN+rVV10", "program": "dft", "known_error": "In our tests on 74 crystals, 83 quadrupole couplings of various elements lay typically 10% from the measured ones, and within 25% four times in five, though small ones can be far off."}, "notes": ["The gradients are for atoms at rest. Vzz is the tensor's principal value of largest size. A coupling is the size of eQVzz/h, for the isotope's tabulated quadrupole moment Q (Stone, IAEA, INDC(NDS)-0833, 2021). A site's number counts its element's sites in the structure's order."], "caution": "Some of these results are doubtful; see the notes after them.", "structure": {"cell": {"a": 9.162, "b": 12.898, "c": 4.54}, "sites": [["Ba", "2a", 0, 0, 0], ["Ba", "4f", 0.25, 0.25, 0.5], ["La", "2b", 0.5, 0, 0], ["Se", "4h", 0.2671, 0, 0.5], ["Se", "4i", 0, 0.2605, 0]], "relaxed_in": "r²SCAN+rVV10", "starting_structure": "a calculated one from the Alexandria database"}, "values": {"sites": {"Ba1": {"Vzz_1e21_V_per_m2": -1.8, "asymmetry": 0.69, "isotope": "137Ba", "quadrupole_coupling_size_MHz": 10.3, "highest_NQR_line_MHz": 5.54}, "Ba2": {"Vzz_1e21_V_per_m2": 2.83, "asymmetry": 0.94, "isotope": "137Ba", "quadrupole_coupling_size_MHz": 16.1, "highest_NQR_line_MHz": 9.18}, "La": {"Vzz_1e21_V_per_m2": 1.9, "asymmetry": 0.54, "Vzz_axis": "along a", "isotope": "139La", "quadrupole_coupling_size_MHz": 9.48, "highest_NQR_line_MHz": 1.97}, "Se1": {"Vzz_1e21_V_per_m2": -3.91, "asymmetry": 0.13}, "Se2": {"Vzz_1e21_V_per_m2": 3.84, "asymmetry": 0.11}}}, "ground_state": {"method": "r²SCAN+rVV10", "program": "dft", "energy_above_hull_meV_per_atom": 32, "magnetic_order": "none"}, "notes_on_the_results": {"notes": ["At Ba1, Ba2, Se1 and Se2, a coarser mesh of k-points may change the gradient by up to a quarter, or by 0.04 × 10²¹ V/m² where it is small.", "Where the asymmetry is near 1, Vzz's sign and axis say little."]}, "run_times": {"this_property": ["r²SCAN+rVV10 single point with electric field gradients, 2 runs (8 atoms): 17 s (686 k-points) and 26 s (1,458 k-points) on 16 vCPUs (AMD EPYC)."]}}